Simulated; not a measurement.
{"formula": "Sr4SbAsO", "space_group": "I4mm", "property": "point defect", "of": {"defect": "F on O's site"}, "method": {"name": "HSE06 supercell at one k-point, with the atoms held where r²SCAN+rVV10 left them after a search in PBEsol, and corrected for its size", "program": "VASP 6.6.1, with our DFT code for the band gap and the permittivities, and pydefect 0.10.1 for the correction"}, "notes": ["Charges from +1 to −1 were calculated, in a supercell of 56 atoms whose images lie 9.7 Å apart. There, at one mean-value k-point, away from Γ, VASP relaxed ten defect structures with PBEsol, and then, with r²SCAN+rVV10, the best at each charge that the defect held. A relaxation stops, often at its first step in the second functional, once it is predicted to gain under 4 meV more in the first or 8 meV in the second, and that gain is counted. One that runs out of steps may have up to 50 meV left. The size correction (after Kumagai and Oba) uses a static permittivity of 14 to 21 by axis.", "Only the nearest neighbours are listed, so longer bonds may be left out.", "A shallow level's depth isn't the hybrid's own, since the model takes its mass and permittivity from the study in r²SCAN.", "The remaining notes are on the crystal's structure and ground state.", "The gap in r²SCAN+rVV10 is typically 20 to 30% too narrow, by our tests.", "With spin–orbit coupling a gap in r²SCAN+rVV10 is usually too narrow, so it needn't be nearer the real one than the gap without."], "caution": "Some of these results are doubtful; see the notes after them.", "values": {"host_band_gap_eV": 1.74, "stable_charges": [1, 0], "transition_levels": [{"charges": "+1/0", "above_valence_band_eV": 1.73, "below_conduction_band_eV": 0.01, "kind": "shallow donor"}]}, "structure": {"cell": {"a": 4.871, "c": 17.063}, "sites": [["Sr", "2a", 0, 0, 0], ["Sr", "2a", 0, 0, 0.3498], ["Sr", "4b", 0, 0.5, 0.1608], ["Sb", "2a", 0, 0, 0.8039], ["As", "2a", 0, 0, 0.5317], ["O", "2a", 0, 0, 0.1465]], "relaxed_in": "r²SCAN+rVV10", "starting_structure": "a calculated one, made by putting other elements into a structure from the Materials Project or the Crystallography Open Database and relaxing it with the learned potential PET-OMat"}, "ground_state": {"method": "r²SCAN+rVV10", "program": "our DFT code", "energy_above_hull_meV_per_atom": 0, "magnetic_order": "none"}, "notes_on_the_results": {"notes": ["VASP then ran HSE06 on two of the defect's structures and on the perfect cell, with the atoms held. Those are the states that were stable in r²SCAN or might become so, and the hybrid hasn't tested any other charge. The valence-band top is the perfect cell's highest level, moved by r²SCAN's step from its k-point to the true top, and the gap of 1.7 eV is HSE06's by our DFT code. These values leave out spin–orbit coupling, which narrows the ground state's gap by 0.13 eV.", "As the Fermi level rises through the gap, the defect's charge goes from +1 to 0. (+1/0) is shallow: no deeper state of its electron was found, and a hydrogen-like model with a calculated band mass of 0.28 free-electron masses binds it by roughly 0.011 eV. No negative state was found to be stable in the gap.", "Counting from the valence-band top, the study from r²SCAN+rVV10's energies, in the same gap, has (+1/0) shallow, about 0.011 eV from the conduction-band bottom by a hydrogen-like model.", "At a charge of +1, it has 5 Sr at 2.52 to 2.62 Å, where O had 5 Sr at 2.45 to 2.50 Å.", "In HSE06 some of the charge is in a band at a charge of 0, so that state is left out.", "At a charge of −1 the extra electrons spread widely from each of the search's usual starting structures that settled in PBEsol, whose conduction band lies too low. So four distorted starting structures were relaxed again at a k-point where that band lies 0.29 eV higher. None gave a settled structure with those electrons localised in the gap. A DX centre isn't ruled out.", "These further numbers aren't settled. A state at a charge of 0 isn't counted, since some of the charge is in a band. If it is counted, then by HSE06's own states, at +1 and 0, (+1/0) lies 0.51 eV inside the conduction band. The energy of so spread an electron depends on the cell. At its one k-point, the perfect crystal's lowest empty level lies 0.75 eV above the conduction-band bottom, and the electron gains up to 0.08 eV by exchange with itself."], "on_the_method": {"known_error": "Twenty donors' levels were 0.13 eV from measured ones on average, but the eight deeper than 0.1 eV were 0.3 off and the worst 1.2."}}, "run_times": {"this_property": ["Our DFT code, r²SCAN single point, 2 runs (7 atoms): 9 s (75 k-points) and 14 s (243 k-points) on 4 vCPUs (AMD EPYC).", "Our DFT code, r²SCAN single point with band energies, 6 runs (7 atoms, 75 k-points): from 7 s (bands at 6 k-points) to 19 s (bands at 50 k-points) on 4 vCPUs (AMD EPYC), summing to 62 s.", "Our DFT code, HSE06 single point (7 atoms, 72 k-points): 33 s on 16 vCPUs (AMD EPYC).", "Our DFT code, r²SCAN single point with band energies (7 atoms, 147 k-points, bands at 4 k-points): 13 s on 4 vCPUs (Intel Xeon).", "Our DFT code, r²SCAN DFPT Γ-point phonons, permittivity and Born charges with their ground state (7 atoms, 72 k-points, 576-point k-mesh for the density and further k-points of its own for the field's response): 1.9 min on 16 vCPUs (Intel Xeon).", "pydefect, finite-size charge corrections, 14 runs: 2 to 6 s each on 4 vCPUs (AMD EPYC), summing to 38 s.", "Its runs, timed or not, include those on the perfect crystal, and the semilocal search for the defect's structures."]}}